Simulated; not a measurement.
{"formula": "RbAg2Br4", "space_group": "P4_2/mmc", "property": "plasma frequency and Fermi velocity", "method": {"name": "r²SCAN+rVV10", "program": "The DFT code and BoltzTraP2 26.3.1", "known_error": "In our tests on 28 metals, its plasma frequencies missed the measured ones by 13% in the median and were mostly too high, most of all in the magnets Fe and FeSn, at 1.7 and 2.6 times the measured."}, "notes": ["BoltzTraP2 interpolated the bands from 120 irreducible k-points. The sums over the Fermi surface are at 300 K, without spin–orbit coupling. The plasma frequency is Drude's, unscreened. All electrons are taken to have one mean free path λ, which isn't calculated. Correlations that make electrons heavier are left out."], "caution": "Some of these results are doubtful; see the notes after them.", "structure": {"cell": {"a": 7.546, "c": 8.674}, "sites": [["Rb", "2e", 0, 0, 0.25], ["Ag", "2b", 0.5, 0.5, 0], ["Ag", "2c", 0, 0.5, 0], ["Br", "8q", 0.2481, 0.255, 0]], "relaxed_in": "r²SCAN+rVV10", "starting_structure": "a calculated one from the Alexandria database"}, "values": {"plasma_frequency_eV": 1.91, "rms_fermi_velocity_1e5_m_per_s": 2.68, "resistivity_times_mean_free_path_1e-16_ohm_m2": 36.6, "lowest_plasma_frequency_eV": 0.05, "highest_plasma_frequency_eV": 2.34, "resistivity_times_mean_free_path_along_best_axis_1e-16_ohm_m2": 24.4, "resistivity_times_mean_free_path_along_worst_axis_1e-16_ohm_m2": null}, "ground_state": {"method": "r²SCAN+rVV10", "program": "dft", "energy_above_hull_meV_per_atom": 130, "magnetic_order": "none"}, "notes_on_the_results": {"notes": ["The plasma frequency is 2.34 eV in the ab plane and 0.05 along c, with a root mean square of 1.91. On their own k-mesh, these sums have 0.69 states per eV and atom at the Fermi level.", "The resistivity times λ is 24.4 × 10⁻¹⁶ Ω m² in the ab plane and 37000 along c, with a harmonic mean of 36.6. A product of over 999 isn't given as a value, since it is only rough, and the k-mesh's noise can make it far too low.", "A plasma frequency under 0.2 eV may be mostly the k-mesh's noise.", "The remaining notes are on the crystal's structure and ground state.", "Another structure of this formula, one from Alexandria in space group C2/c, lies 42 meV per atom below the crystal.", "By the formula's charges, there are holes on its Ag or its anions, which r²SCAN+rVV10 may spread too far. So the real crystal may have moments or a gap, as most other salts with such holes do in our calculations."]}, "run_times": {"this_property": ["r²SCAN+rVV10 single point with band energies, 5 runs (14 atoms, 96 k-points): from 5 s (bands at 24 k-points) to 18 s (bands at 320 k-points) on 16 vCPUs (AMD EPYC), summing to 60 s.", "BoltzTraP2, band interpolation and Boltzmann transport, 3 runs (14 atoms, 4 bands): from 2 s (24 irreducible k-points) to 2 s (120 irreducible k-points) on 4 vCPUs (Intel Xeon), summing to 6 s.", "Together these used 16 vCPU-minutes."]}}